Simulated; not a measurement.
{"formula": "As2S5", "space_group": "C2/c", "property": "Bader charges", "method": {"name": "r²SCAN+rVV10, with Bader's analysis of the density", "program": "our DFT code", "known_error": "In our tests on over 100 crystals, our DFT code's and VASP's mean charges of an element differed by 0.01 e in the median, and by about 0.3 e at most, in perchlorates, where our DFT code's match a calculation with all the electrons."}, "notes": ["Sites are numbered by element in the order of the structure's list, and are given only where an element's atoms differ by 0.05 e or more.", "A Bader charge is not an oxidation state: in a salt it's usually smaller, and in an alloy it also counts how the atoms share the space.", "Our own script averages the atoms' charges, and gives any maximum of the density on a bond between two like atoms of a non-metal or metalloid to those atoms.", "The remaining notes are on the crystal's structure and ground state.", "The gap in r²SCAN+rVV10 is typically 20 to 30% too narrow, by our tests."], "structure": {"cell": {"a": 14.224, "b": 8.616, "c": 6.201, "beta": 112.05}, "sites": [["As", "8f", 0.1263, 0.0888, 0.2716], ["S", "4e", 0, 0.9137, 0.25], ["S", "8f", 0.0399, 0.4197, 0.4195], ["S", "8f", 0.223, 0.077, 0.665]], "relaxed_in": "r²SCAN+rVV10", "starting_structure": "a calculated one from the Open Quantum Materials Database"}, "values": {"mean_charges_e": {"As": 0.89, "S": -0.36}, "charges_of_unlike_sites_e": {"S1": -0.58, "S2": -0.01, "S3": -0.59}, "mean_basin_volumes_Å3": {"As": 19.2, "S": 27.0}}, "ground_state": {"method": "r²SCAN+rVV10", "program": "our DFT code", "energy_above_hull_meV_per_atom": 67, "magnetic_order": "none"}, "run_times": {"this_property": ["Our DFT code, r²SCAN+rVV10 single point with Bader charges (14 atoms, 126 k-points): 13 s on 16 vCPUs (AMD EPYC)."]}}